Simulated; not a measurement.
{"material": "LaZn₄ on β-Ga₂O₃(001)", "family": "contacts to zinc oxide and gallium oxide", "design": {"semiconductor": "beta-Ga2O3", "face": "(001)", "contact": "LaZn4"}, "name": "LaZn₄ on β-Ga₂O₃(001)", "semiconductor": "beta-Ga2O3", "semiconductor_face": "(001)", "contact": "LaZn4", "contact_structure": "relaxed from COD 2018489", "contact_space_group": "Cmcm", "spin": "none, so any magnetic order is left out", "terminating_element": null, "segregated_element": null, "method": "Periodic cells of alternating semiconductor and contact, each with two interfaces and its own orientation of the contact, which takes the strain. The learned potential PET-MAD chose each cell's endings and arrangement. The DFT code then relaxed all but the semiconductor's middle in r²SCAN (PAW, 480 eV). A barrier joins r²SCAN's Fermi level to the bulk's HSE06 band edges through the electrostatic potential in that middle. It and the interface energy are means of the cell's two interfaces. The interface energy is against the bulk semiconductor and the strained contact, whose strain energy is the learned potential's, at the chemical potentials given, which are in the middle of any range that is left free, and against the pure element for any added atoms. That with no reservoir has each cell at the potentials that favour it least, of those that the two crystals allow. A relaxation has settled once its forces are under 0.12 eV/Å and the next step promises under 0.03 eV, or once they are under 0.35 eV/Å and two steps have gained under 0.03 eV.", "check_against_measurements": {"summary": "This method failed its comparison with measurements on such contacts. Against published electron barriers of 28 contacts on ZnO and β-Ga₂O₃, it was 0.57 eV off (root mean square), and 0.28 eV too low on average. The difference between two contacts was 0.75 eV off, which is worse than the 0.25 eV of predicting none, as it makes barriers vary with the metal far more than measured ones do. Compounds and interface energies are unchecked. That comparison came before the search was made to favour stoichiometric faces, and a rerun of most of its cases was still worse than predicting none. The calculated gaps of ZnO and β-Ga₂O₃ are only 2.50 and 4.19 eV, against a measured 3.35 (as quoted in Allen's thesis, University of Canterbury, 2008) and 4.88 (as quoted by Mock et al., Physical Review B 96, 245205, 2017), so hole barriers are probably too low. So these values are this method's, and aren't known to be a real contact's.", "properties": {}}, "notes": ["every interface is clean and at 0 K; the search lets the outer 3 to 4 Å of each crystal mix, which for a reactive metal can take up most or all of the contact, as that may be only 11 Å thick", "the search is short and can miss the lowest arrangement, and the barriers have no image lowering or band bending", "the k-mesh is shifted to leave out the zone's centre, so states at a band's very edge aren't sampled; a negative barrier means that the Fermi level lies in the band, and its size is rough", "in choosing the cells, any more or less O than a stoichiometric face has was priced at whichever end of the semiconductor's range of chemical potentials favours it least"], "caution": "Some of these results are doubtful; see the notes after them.", "electron_barrier_eV": 0.1, "hole_barrier_eV": 4.09, "hse06_band_gap_eV": 4.19, "interface_energy_J_per_m2": -1.98, "interface_energy_with_no_reservoir_J_per_m2": -0.06, "values_are": "means over the cells", "cells_without_a_result": 0, "barrier_standard_error_eV": 0.19, "barrier_standard_error_is": "from the 0.27 eV by which such a contact's cells usually scatter", "chemical_potentials_against_the_elements_eV": {"Ga": -2.61, "O": -1.74, "La": -0.94, "Zn": -0.23}, "cells": [{"contact_face": "(010)", "contact_strains_percent": [0.8, -2.4], "area_angstrom2": 74.5, "formula": "Ga66La16O106Zn48", "electron_barrier_eV": -0.07, "hole_barrier_eV": 4.26, "interface_energy_J_per_m2": -1.8, "k_mesh": [4, 2, 1], "largest_force_eV_per_angstrom": 0.056, "relaxation_settled": true, "thickest_mixed_layer_angstrom": 1.2, "contact_atoms": 64, "contact_atoms_over_3.6_angstrom_from_the_semiconductors": 42, "structure_from_the_learned_potential": {"lattice_angstrom": [[-6.077, 0.0, 0.0], [0.0, -12.256, 0.0], [-2.975, -0.882, 41.342]], "species": ["Zn", "Zn", "Zn", "Zn", "Zn", "Zn", "Zn", "Zn", "Zn", "Zn", "Zn", "Zn", "O", "La", "La", "La", "La", "Ga", "O", "O", "O", "O", "O", "O", "O", "O", "Ga", "Ga", "Ga", "O", "Ga", "O", "O", "O", "Ga", "Ga", "Ga", "Ga", "O", "O", "O", "O", "O", "O", "O", "O", "Ga", "Ga", "Ga", "Ga", "O", "O", "O", "O", "Ga", "Ga", "Ga", "Ga", "O", "O", "O", "O", "O", "O", "O", "O", "Ga", "Ga", "Ga", "Ga", "O", "O", "O", "O", "Ga", "Ga", "Ga", "Ga", "O", "O", "O", "O", "O", "O", "O", "O", "Ga", "Ga", "Ga", "Ga", "O", "O", "O", "O", "Ga", "Ga", "Ga", "Ga", "O", "O", "O", "O", "O", "O", "O", "O", "Ga", "Ga", "Ga", "Ga", "O", "O", "O", "O", "Ga", "Ga", "Ga", "Ga", "O", "O", "O", "O", "O", "O", "O", "O", "Ga", "Ga", "Ga", "Ga", "O", "O", "O", "O", "Ga", "Ga", "Ga", "Ga", "O", "O", "O", "O", "O", "O", "O", "O", "Ga", "Ga", "Ga", "Ga", "O", "O", "O", "O", "Ga", "Ga", "Ga", "Ga", "O", "O", "O", "O", "O", "O", "O", "O", "Ga", "Ga", "Ga", "Ga", "O", "O", "Ga", "O", "O", "Ga", "Ga", "Ga", "O", "O", "O", "O", "O", "O", "O", "O", "Ga", "La", "La", "La", "La", "O", "Zn", "Zn", "Zn", "Zn", "Zn", "Zn", "Zn", "Zn", "Zn", "Zn", "Zn", "Zn", "Zn", "Zn", "Zn", "Zn", "La", "La", "La", "La", "Zn", "Zn", "Zn", "Zn", "Zn", "Zn", "Zn", "Zn", "Zn", "Zn", "Zn", "Zn", "Zn", "Zn", "Zn", "Zn", "La", "La", "La", "La", "Zn", "Zn", "Zn", "Zn"], "cartesian_positions_angstrom": [[-5.483, -11.52, -15.827], [-2.242, -5.691, -15.715], [-5.475, -5.49, -15.67], [-5.416, -8.901, -15.7], [-2.198, -8.857, -15.704], [-2.669, -2.594, -15.534], [-2.365, -11.573, -15.61], [-5.344, -2.781, -15.542], [-3.754, -7.37, -14.649], [-4.12, -0.804, -14.565], [-1.089, -4.018, -14.391], [-0.745, -10.286, -14.214], [-4.875, -6.062, -13.759], [-1.25, -1.037, -12.895], [-0.593, -7.151, -12.747], [-3.612, -10.174, -12.643], [-4.019, -4.462, -12.44], [-4.312, -1.087, -12.196], [-1.866, -8.834, -11.931], [-4.931, -8.531, -11.86], [-5.7, -2.366, -11.798], [-2.916, -2.307, -11.708], [-2.947, -5.876, -10.86], [-5.947, -5.91, -10.844], [-4.572, -12.09, -10.811], [-1.595, -12.147, -10.811], [-1.676, -9.011, -10.106], [-4.775, -8.887, -10.069], [-5.939, -2.824, -10.012], [-3.25, -9.963, -9.975], [-2.867, -2.805, -9.915], [-4.405, -3.835, -9.93], [-1.373, -3.804, -9.867], [-0.144, -9.962, -9.79], [-1.44, -5.722, -9.638], [-0.08, -11.845, -9.593], [-4.47, -5.762, -9.548], [-3.062, -11.836, -9.51], [-1.521, -7.577, -8.938], [-6.072, -1.419, -8.853], [-4.553, -7.567, -8.84], [-3.049, -1.417, -8.785], [-6.061, -5.531, -8.158], [-4.574, -11.646, -8.148], [-3.016, -5.525, -8.151], [-1.551, -11.648, -8.131], [-3.013, -7.389, -7.412], [-6.059, -7.379, -7.395], [-4.578, -1.246, -7.381], [-1.538, -1.248, -7.359], [-3.016, -9.316, -7.213], [-4.581, -3.192, -7.201], [-1.544, -3.183, -7.17], [-6.056, -9.296, -7.144], [-0.024, -4.195, -6.824], [-4.539, -10.303, -6.821], [-3.062, -4.195, -6.813], [-1.497, -10.294, -6.81], [-4.533, -7.04, -6.274], [-3.06, -0.902, -6.256], [-1.506, -7.048, -6.283], [-0.015, -0.904, -6.266], [-4.552, -10.764, -5.059], [-3.043, -4.642, -5.053], [-1.518, -10.769, -5.055], [-0.004, -4.641, -5.059], [-4.557, -7.505, -4.484], [-3.038, -1.377, -4.484], [-1.519, -7.505, -4.484], [0.0, -1.377, -4.484], [-4.557, -2.371, -4.196], [-3.038, -8.498, -4.196], [-1.519, -2.371, -4.196], [0.0, -8.498, -4.196], [-4.557, -4.28, -3.866], [-3.038, -10.408, -3.866], [-1.519, -4.28, -3.866], [0.0, -10.408, -3.866], [-4.557, -6.171, -3.178], [-3.038, -0.043, -3.178], [-1.519, -6.171, -3.178], [0.0, -0.043, -3.178], [-4.557, -10.242, -2.462], [-3.038, -4.115, -2.462], [-1.519, -10.242, -2.462], [0.0, -4.115, -2.462], [-4.557, -12.133, -1.775], [-3.038, -6.005, -1.775], [-1.519, -12.133, -1.775], [0.0, -6.005, -1.775], [-4.557, -1.787, -1.445], [-3.038, -7.915, -1.445], [-1.519, -1.787, -1.445], [0.0, -7.915, -1.445], [-4.557, -8.908, -1.156], [-3.038, -2.78, -1.156], [-1.519, -8.908, -1.156], [0.0, -2.78, -1.156], [-4.557, -5.652, -0.616], [-3.038, -11.78, -0.616], [-1.519, -5.652, -0.616], [0.0, -11.78, -0.616], [-4.557, -9.376, 0.616], [-3.038, -3.248, 0.616], [-1.519, -9.376, 0.616], [0.0, -3.248, 0.616], [-4.557, -6.119, 1.156], [-3.038, -12.247, 1.156], [-1.519, -6.119, 1.156], [0.0, -12.247, 1.156], [-4.557, -0.985, 1.445], [-3.038, -7.113, 1.445], [-1.519, -0.985, 1.445], [0.0, -7.113, 1.445], [-4.557, -2.894, 1.775], [-3.038, -9.022, 1.775], [-1.519, -2.894, 1.775], [0.0, -9.022, 1.775], [-4.557, -4.785, 2.462], [-3.038, -10.913, 2.462], [-1.519, -4.785, 2.462], [0.0, -10.913, 2.462], [-4.557, -8.857, 3.178], [-3.038, -2.729, 3.178], [-1.519, -8.857, 3.178], [0.0, -2.729, 3.178], [-4.557, -10.747, 3.866], [-3.038, -4.619, 3.866], [-1.519, -10.747, 3.866], [0.0, -4.619, 3.866], [-4.557, -0.401, 4.196], [-3.038, -6.529, 4.196], [-1.519, -0.401, 4.196], [0.0, -6.529, 4.196], [-4.557, -7.522, 4.484], [-3.038, -1.394, 4.484], [-1.519, -7.522, 4.484], [0.0, -1.394, 4.484], [-4.552, -4.256, 5.057], [-3.041, -10.389, 5.051], [-1.518, -4.254, 5.054], [-0.003, -10.392, 5.061], [-4.537, -7.988, 6.269], [-3.059, -1.864, 6.262], [-1.507, -7.978, 6.279], [-0.012, -1.86, 6.274], [-3.055, -10.836, 6.81], [-1.498, -4.727, 6.81], [-4.539, -4.719, 6.818], [-0.018, -10.842, 6.824], [-6.056, -5.722, 7.14], [-1.54, -11.846, 7.183], [-4.573, -11.834, 7.208], [-3.017, -5.703, 7.21], [-1.536, -1.522, 7.37], [-4.576, -1.517, 7.394], [0.015, -7.639, 7.39], [-3.016, -7.633, 7.405], [-3.014, -9.503, 8.135], [-1.545, -3.378, 8.136], [-6.062, -9.502, 8.15], [-4.574, -3.381, 8.155], [-3.043, -1.358, 8.799], [-4.556, -7.455, 8.813], [-6.063, -1.336, 8.876], [-1.51, -7.443, 8.908], [-3.063, -3.206, 9.52], [-4.481, -9.269, 9.526], [-0.064, -3.182, 9.588], [-1.437, -9.3, 9.611], [-0.137, -5.068, 9.805], [-1.38, -11.214, 9.909], [-2.867, 0.023, 9.936], [-4.399, -11.193, 9.968], [-3.235, -5.08, 10.001], [-5.94, -12.197, 10.071], [-4.768, -6.155, 10.063], [-1.66, -6.04, 10.114], [-2.964, -9.081, 10.792], [-1.59, -2.893, 10.804], [-4.563, -2.934, 10.82], [-5.946, -9.095, 10.819], [-2.896, -0.436, 11.752], [-4.938, -6.552, 11.841], [-5.721, -0.444, 11.845], [-1.86, -6.295, 11.928], [-4.288, -1.678, 12.211], [-3.794, -10.485, 12.45], [-3.624, -4.959, 12.675], [-0.631, -7.972, 12.759], [-1.218, -1.867, 12.88], [-1.892, -9.868, 13.488], [-0.756, -4.839, 14.187], [-0.752, -11.135, 14.416], [-3.984, -2.064, 14.549], [-3.915, -7.752, 14.646], [-5.162, -9.659, 15.568], [-2.147, -6.383, 15.648], [-2.407, -9.512, 15.61], [-2.34, -3.614, 15.628], [-2.448, -0.319, 15.597], [-5.205, -0.183, 15.599], [-5.513, -6.278, 15.702], [-5.347, -3.681, 15.734], [-0.749, -1.884, 16.679], [-0.688, -8.132, 16.798], [-3.766, -5.101, 17.104], [-3.753, -11.054, 17.099], [-3.808, -1.917, 17.964], [-3.776, -8.038, 18.17], [-0.78, -4.965, 18.301], [-0.749, -11.104, 18.151], [-0.753, -1.903, 19.176], [-0.745, -8.035, 19.253], [-3.807, -4.94, 19.56], [-3.777, -11.135, 19.523], [-5.316, -3.272, 20.689], [-5.34, -9.497, 20.63], [-2.284, -3.276, 20.686], [-2.232, -9.485, 20.634], [-2.311, -0.588, 20.649], [-2.232, -6.576, 20.673], [-5.28, -0.573, 20.641], [-5.35, -6.575, 20.67], [-0.767, -11.192, 21.74], [-0.752, -4.917, 21.864], [-3.802, -1.932, 22.206], [-3.789, -8.027, 21.96], [-3.817, -11.086, 23.012], [-3.783, -4.978, 23.163], [-0.774, -1.923, 23.35], [-0.731, -8.052, 23.174], [-0.712, -11.069, 24.186], [-0.705, -5.091, 24.308], [-3.834, -2.028, 24.71], [-3.688, -8.114, 24.4]]}, "structure_relaxed_in_r2scan": {"lattice_angstrom": [[-6.077, 0.0, 0.0], [0.0, -12.256, 0.0], [-3.057, -0.855, 41.472]], "species": ["Zn", "Zn", "Zn", "Zn", "Zn", "Zn", "Zn", "Zn", "Zn", "Zn", "Zn", "Zn", "O", "La", "La", "La", "La", "Ga", "O", "O", "O", "O", "O", "O", "O", "O", "Ga", "Ga", "Ga", "O", "Ga", "O", "O", "O", "Ga", "Ga", "Ga", "Ga", "O", "O", "O", "O", "O", "O", "O", "O", "Ga", "Ga", "Ga", "Ga", "O", "O", "O", "O", "Ga", "Ga", "Ga", "Ga", "O", "O", "O", "O", "O", "O", "O", "O", "Ga", "Ga", "Ga", "Ga", "O", "O", "O", "O", "Ga", "Ga", "Ga", "Ga", "O", "O", "O", "O", "O", "O", "O", "O", "Ga", "Ga", "Ga", "Ga", "O", "O", "O", "O", "Ga", "Ga", "Ga", "Ga", "O", "O", "O", "O", "O", "O", "O", "O", "Ga", "Ga", "Ga", "Ga", "O", "O", "O", "O", "Ga", "Ga", "Ga", "Ga", "O", "O", "O", "O", "O", "O", "O", "O", "Ga", "Ga", "Ga", "Ga", "O", "O", "O", "O", "Ga", "Ga", "Ga", "Ga", "O", "O", "O", "O", "O", "O", "O", "O", "Ga", "Ga", "Ga", "Ga", "O", "O", "O", "O", "Ga", "Ga", "Ga", "Ga", "O", "O", "O", "O", "O", "O", "O", "O", "Ga", "Ga", "Ga", "Ga", "O", "O", "Ga", "O", "O", "Ga", "Ga", "Ga", "O", "O", "O", "O", "O", "O", "O", "O", "Ga", "La", "La", "La", "La", "O", "Zn", "Zn", "Zn", "Zn", "Zn", "Zn", "Zn", "Zn", "Zn", "Zn", "Zn", "Zn", "Zn", "Zn", "Zn", "Zn", "La", "La", "La", "La", "Zn", "Zn", "Zn", "Zn", "Zn", "Zn", "Zn", "Zn", "Zn", "Zn", "Zn", "Zn", "Zn", "Zn", "Zn", "Zn", "La", "La", "La", "La", "Zn", "Zn", "Zn", "Zn"], "cartesian_positions_angstrom": [[-5.429, -11.493, -15.839], [-2.122, -5.743, -15.753], [-5.481, -5.456, -15.713], [-5.399, -8.932, -15.719], [-2.138, -8.836, -15.738], [-2.607, -2.545, -15.597], [-2.327, -11.583, -15.629], [-5.271, -2.804, -15.589], [-3.778, -7.305, -14.82], [-4.113, -0.813, -14.606], [-1.085, -4.007, -14.442], [-0.736, -10.293, -14.256], [-4.829, -6.025, -13.771], [-1.252, -1.095, -13.016], [-0.555, -7.172, -12.824], [-3.598, -10.078, -12.737], [-3.944, -4.433, -12.535], [-4.323, -1.047, -12.198], [-1.881, -8.756, -11.882], [-4.921, -8.515, -11.818], [-5.719, -2.303, -11.785], [-2.934, -2.262, -11.69], [-2.984, -5.858, -10.82], [-5.998, -5.954, -10.792], [-4.571, -12.11, -10.746], [-1.594, -12.16, -10.771], [-1.658, -9.0, -10.097], [-4.747, -8.907, -10.053], [-5.972, -2.809, -10.038], [-3.223, -9.958, -9.914], [-2.908, -2.8, -9.929], [-4.445, -3.821, -9.91], [-1.403, -3.79, -9.834], [-0.135, -9.956, -9.748], [-1.463, -5.718, -9.651], [-0.087, -11.851, -9.62], [-4.499, -5.755, -9.579], [-3.054, -11.841, -9.526], [-1.536, -7.578, -8.885], [-6.078, -1.43, -8.814], [-4.56, -7.567, -8.814], [-3.05, -1.431, -8.75], [-6.072, -5.526, -8.127], [-4.57, -11.648, -8.112], [-3.035, -5.52, -8.125], [-1.551, -11.648, -8.102], [-3.022, -7.377, -7.421], [-6.07, -7.37, -7.408], [-4.578, -1.235, -7.388], [-1.534, -1.243, -7.373], [-3.024, -9.302, -7.138], [-4.579, -3.179, -7.132], [-1.542, -3.175, -7.103], [-6.062, -9.286, -7.083], [-0.022, -4.19, -6.822], [-4.545, -10.302, -6.821], [-3.062, -4.192, -6.812], [-1.503, -10.294, -6.813], [-4.543, -7.035, -6.256], [-3.056, -0.899, -6.237], [-1.513, -7.04, -6.262], [-0.015, -0.9, -6.246], [-4.554, -10.751, -5.035], [-3.042, -4.629, -5.03], [-1.518, -10.753, -5.033], [-0.003, -4.627, -5.035], [-4.557, -7.505, -4.484], [-3.038, -1.377, -4.484], [-1.519, -7.505, -4.484], [0.0, -1.377, -4.484], [-4.557, -2.371, -4.196], [-3.038, -8.498, -4.196], [-1.519, -2.371, -4.196], [0.0, -8.498, -4.196], [-4.557, -4.28, -3.866], [-3.038, -10.408, -3.866], [-1.519, -4.28, -3.866], [0.0, -10.408, -3.866], [-4.557, -6.171, -3.178], [-3.038, -0.043, -3.178], [-1.519, -6.171, -3.178], [0.0, -0.043, -3.178], [-4.557, -10.242, -2.462], [-3.038, -4.115, -2.462], [-1.519, -10.242, -2.462], [0.0, -4.115, -2.462], [-4.557, -12.133, -1.775], [-3.038, -6.005, -1.775], [-1.519, -12.133, -1.775], [0.0, -6.005, -1.775], [-4.557, -1.787, -1.445], [-3.038, -7.915, -1.445], [-1.519, -1.787, -1.445], [0.0, -7.915, -1.445], [-4.557, -8.908, -1.156], [-3.038, -2.78, -1.156], [-1.519, -8.908, -1.156], [0.0, -2.78, -1.156], [-4.557, -5.652, -0.616], [-3.038, -11.78, -0.616], [-1.519, -5.652, -0.616], [0.0, -11.78, -0.616], [-4.557, -9.376, 0.616], [-3.038, -3.248, 0.616], [-1.519, -9.376, 0.616], [0.0, -3.248, 0.616], [-4.557, -6.119, 1.156], [-3.038, -12.247, 1.156], [-1.519, -6.119, 1.156], [0.0, -12.247, 1.156], [-4.557, -0.985, 1.445], [-3.038, -7.113, 1.445], [-1.519, -0.985, 1.445], [0.0, -7.113, 1.445], [-4.557, -2.894, 1.775], [-3.038, -9.022, 1.775], [-1.519, -2.894, 1.775], [0.0, -9.022, 1.775], [-4.557, -4.785, 2.462], [-3.038, -10.913, 2.462], [-1.519, -4.785, 2.462], [0.0, -10.913, 2.462], [-4.557, -8.857, 3.178], [-3.038, -2.729, 3.178], [-1.519, -8.857, 3.178], [0.0, -2.729, 3.178], [-4.557, -10.747, 3.866], [-3.038, -4.619, 3.866], [-1.519, -10.747, 3.866], [0.0, -4.619, 3.866], [-4.557, -0.401, 4.196], [-3.038, -6.529, 4.196], [-1.519, -0.401, 4.196], [0.0, -6.529, 4.196], [-4.557, -7.522, 4.484], [-3.038, -1.394, 4.484], [-1.519, -7.522, 4.484], [0.0, -1.394, 4.484], [-4.554, -4.275, 5.033], [-3.041, -10.4, 5.025], [-1.518, -4.273, 5.031], [-0.003, -10.404, 5.035], [-4.546, -7.993, 6.249], [-3.054, -1.877, 6.239], [-1.513, -7.985, 6.259], [-0.012, -1.876, 6.247], [-3.058, -10.841, 6.804], [-1.506, -4.735, 6.811], [-4.547, -4.727, 6.816], [-0.019, -10.846, 6.821], [-6.065, -5.736, 7.083], [-1.541, -11.858, 7.103], [-4.574, -11.854, 7.127], [-3.027, -5.724, 7.139], [-1.53, -1.532, 7.378], [-4.575, -1.536, 7.393], [0.005, -7.652, 7.402], [-3.025, -7.652, 7.415], [-3.035, -9.51, 8.101], [-1.546, -3.388, 8.108], [-6.071, -9.506, 8.119], [-4.568, -3.388, 8.118], [-3.043, -1.351, 8.754], [-4.565, -7.458, 8.785], [-6.076, -1.337, 8.818], [-1.526, -7.446, 8.872], [-3.05, -3.205, 9.53], [-4.519, -9.283, 9.546], [-0.065, -3.182, 9.603], [-1.463, -9.304, 9.641], [-0.121, -5.078, 9.778], [-1.402, -11.232, 9.841], [-2.904, 0.026, 9.923], [-4.443, -11.216, 9.911], [-3.204, -5.088, 9.951], [-5.972, -12.22, 10.066], [-4.734, -6.144, 10.048], [-1.636, -6.054, 10.121], [-3.014, -9.118, 10.745], [-1.58, -2.879, 10.763], [-4.559, -2.902, 10.74], [-5.996, -9.071, 10.777], [-2.905, -0.47, 11.704], [-4.911, -6.591, 11.798], [-5.735, -0.517, 11.8], [-1.848, -6.343, 11.904], [-4.283, -1.711, 12.2], [-3.747, -10.52, 12.525], [-3.613, -5.059, 12.763], [-0.564, -7.935, 12.856], [-1.222, -1.829, 12.953], [-1.866, -9.829, 13.415], [-0.738, -4.798, 14.218], [-0.733, -11.084, 14.359], [-3.97, -1.993, 14.586], [-3.887, -7.777, 14.836], [-5.141, -9.745, 15.563], [-2.079, -6.36, 15.66], [-2.386, -9.596, 15.682], [-2.37, -3.629, 15.602], [-2.387, -0.249, 15.576], [-5.264, -0.17, 15.632], [-5.524, -6.245, 15.696], [-5.279, -3.681, 15.701], [-0.763, -1.942, 16.693], [-0.66, -8.146, 16.766], [-3.755, -5.119, 17.068], [-3.752, -11.121, 17.131], [-3.799, -1.934, 17.935], [-3.781, -8.044, 18.188], [-0.758, -4.934, 18.355], [-0.735, -11.117, 18.253], [-0.758, -1.915, 19.262], [-0.744, -8.012, 19.25], [-3.778, -4.963, 19.58], [-3.784, -11.116, 19.587], [-5.28, -3.282, 20.745], [-5.376, -9.466, 20.676], [-2.288, -3.279, 20.753], [-2.207, -9.462, 20.674], [-2.318, -0.596, 20.692], [-2.208, -6.582, 20.715], [-5.262, -0.599, 20.693], [-5.353, -6.568, 20.72], [-0.778, -11.19, 21.802], [-0.748, -4.924, 21.944], [-3.766, -1.931, 22.265], [-3.786, -8.017, 21.984], [-3.848, -11.074, 23.039], [-3.783, -4.979, 23.206], [-0.752, -1.896, 23.439], [-0.739, -8.041, 23.28], [-0.748, -11.043, 24.302], [-0.692, -5.071, 24.448], [-3.814, -1.971, 24.809], [-3.688, -8.124, 24.44]]}}, {"contact_face": "(010)", "contact_strains_percent": [1.6, -3.2], "area_angstrom2": 74.5, "formula": "Ga64La16O105Zn47", "electron_barrier_eV": 0.27, "hole_barrier_eV": 3.92, "interface_energy_J_per_m2": -2.15, "rough_electron_barriers_at_the_semiconductors_upper_and_lower_faces_from_the_field_in_its_middle_eV": [0.2, 0.34], "k_mesh": [4, 2, 1], "largest_force_eV_per_angstrom": 0.051, "relaxation_settled": true, "thickest_mixed_layer_angstrom": 1.0, "contact_atoms": 63, "contact_atoms_over_3.6_angstrom_from_the_semiconductors": 44, "structure_from_the_learned_potential": {"lattice_angstrom": [[-6.077, 0.0, 0.0], [0.0, -12.256, 0.0], [-0.22, -0.485, 40.858]], "species": ["Zn", "Zn", "Zn", "Zn", "Zn", "Zn", "Zn", "Zn", "Zn", "Zn", "Zn", "Zn", "La", "La", "La", "La", "O", "O", "O", "O", "O", "O", "O", "O", "Ga", "Ga", "Ga", "Ga", "O", "O", "O", "O", "Ga", "Ga", "Ga", "Ga", "O", "O", "O", "O", "O", "O", "O", "O", "Ga", "Ga", "Ga", "Ga", "O", "O", "O", "O", "Ga", "Ga", "Ga", "Ga", "O", "O", "O", "O", "O", "O", "O", "O", "Ga", "Ga", "Ga", "Ga", "O", "O", "O", "O", "Ga", "Ga", "Ga", "Ga", "O", "O", "O", "O", "O", "O", "O", "O", "Ga", "Ga", "Ga", "Ga", "O", "O", "O", "O", "Ga", "Ga", "Ga", "Ga", "O", "O", "O", "O", "O", "O", "O", "O", "Ga", "Ga", "Ga", "Ga", "O", "O", "O", "O", "Ga", "Ga", "Ga", "Ga", "O", "O", "O", "O", "O", "O", "O", "O", "Ga", "Ga", "Ga", "Ga", "O", "O", "O", "O", "Ga", "Ga", "Ga", "Ga", "O", "O", "O", "O", "O", "O", "O", "O", "Ga", "Ga", "Ga", "Ga", "O", "O", "O", "O", "Ga", "Ga", "Ga", "Ga", "O", "O", "O", "O", "O", "O", "O", "O", "Ga", "Ga", "Ga", "Ga", "O", "O", "O", "O", "Ga", "Ga", "Ga", "Ga", "O", "O", "O", "O", "O", "O", "O", "O", "La", "La", "La", "La", "O", "Zn", "Zn", "Zn", "Zn", "Zn", "Zn", "Zn", "Zn", "Zn", "Zn", "Zn", "Zn", "Zn", "Zn", "Zn", "La", "La", "La", "La", "Zn", "Zn", "Zn", "Zn", "Zn", "Zn", "Zn", "Zn", "Zn", "Zn", "Zn", "Zn", "Zn", "Zn", "Zn", "Zn", "La", "La", "La", "La", "Zn", "Zn", "Zn", "Zn"], "cartesian_positions_angstrom": [[-0.714, -2.673, -15.498], [-0.75, -8.786, -15.492], [-3.842, -8.82, -15.493], [-3.823, -2.665, -15.492], [-0.786, -11.874, -15.394], [-3.778, -5.727, -15.383], [-0.783, -5.724, -15.365], [-3.784, -11.849, -15.369], [-2.321, -7.333, -14.236], [-2.256, -1.207, -14.238], [-5.376, -10.318, -14.23], [-5.282, -4.186, -14.219], [-5.469, -7.208, -12.586], [-5.176, -1.078, -12.584], [-2.47, -10.425, -12.418], [-2.102, -4.298, -12.416], [-0.39, -2.724, -11.86], [-4.172, -8.846, -11.855], [-1.16, -8.597, -11.859], [-3.404, -2.466, -11.857], [-1.375, -11.987, -10.866], [-3.187, -5.86, -10.865], [-0.177, -5.914, -10.82], [-4.385, -12.041, -10.82], [-1.266, -8.873, -10.04], [-3.295, -2.743, -10.04], [-0.214, -2.876, -10.021], [-4.347, -9.002, -10.018], [-1.779, -3.824, -9.895], [-2.782, -9.952, -9.894], [-4.748, -3.786, -9.712], [-5.889, -9.914, -9.711], [-4.658, -5.681, -9.595], [-5.981, -11.809, -9.594], [-1.671, -5.745, -9.547], [-2.892, -11.872, -9.546], [-0.003, -1.419, -8.903], [-4.556, -7.545, -8.901], [-1.539, -7.548, -8.831], [-3.021, -1.419, -8.83], [-4.524, -11.654, -8.134], [-0.034, -5.527, -8.134], [-3.073, -5.526, -8.12], [-1.487, -11.653, -8.12], [-0.028, -7.368, -7.382], [-4.53, -1.24, -7.382], [-3.076, -7.379, -7.388], [-1.482, -1.251, -7.388], [-1.48, -3.181, -7.189], [-3.079, -9.31, -7.188], [-4.526, -3.157, -7.108], [-0.032, -9.286, -7.107], [-6.04, -4.183, -6.816], [-4.596, -10.312, -6.815], [-3.006, -4.17, -6.813], [-1.552, -10.298, -6.812], [-4.583, -7.032, -6.267], [-3.006, -0.907, -6.262], [-1.552, -7.036, -6.263], [0.024, -0.904, -6.267], [-4.561, -10.769, -5.05], [-3.03, -4.636, -5.05], [-1.528, -10.764, -5.05], [0.003, -4.641, -5.05], [-4.557, -7.505, -4.484], [-3.038, -1.377, -4.484], [-1.519, -7.505, -4.484], [0.0, -1.377, -4.484], [-4.557, -2.371, -4.196], [-3.038, -8.498, -4.196], [-1.519, -2.371, -4.196], [0.0, -8.498, -4.196], [-4.557, -4.28, -3.866], [-3.038, -10.408, -3.866], [-1.519, -4.28, -3.866], [0.0, -10.408, -3.866], [-4.557, -6.171, -3.178], [-3.038, -0.043, -3.178], [-1.519, -6.171, -3.178], [0.0, -0.043, -3.178], [-4.557, -10.242, -2.462], [-3.038, -4.115, -2.462], [-1.519, -10.242, -2.462], [0.0, -4.115, -2.462], [-4.557, -12.133, -1.775], [-3.038, -6.005, -1.775], [-1.519, -12.133, -1.775], [0.0, -6.005, -1.775], [-4.557, -1.787, -1.445], [-3.038, -7.915, -1.445], [-1.519, -1.787, -1.445], [0.0, -7.915, -1.445], [-4.557, -8.908, -1.156], [-3.038, -2.78, -1.156], [-1.519, -8.908, -1.156], [0.0, -2.78, -1.156], [-4.557, -5.652, -0.616], [-3.038, -11.78, -0.616], [-1.519, -5.652, -0.616], [0.0, -11.78, -0.616], [-4.557, -9.376, 0.616], [-3.038, -3.248, 0.616], [-1.519, -9.376, 0.616], [0.0, -3.248, 0.616], [-4.557, -6.119, 1.156], [-3.038, -12.247, 1.156], [-1.519, -6.119, 1.156], [0.0, -12.247, 1.156], [-4.557, -0.985, 1.445], [-3.038, -7.113, 1.445], [-1.519, -0.985, 1.445], [0.0, -7.113, 1.445], [-4.557, -2.894, 1.775], [-3.038, -9.022, 1.775], [-1.519, -2.894, 1.775], [0.0, -9.022, 1.775], [-4.557, -4.785, 2.462], [-3.038, -10.913, 2.462], [-1.519, -4.785, 2.462], [0.0, -10.913, 2.462], [-4.557, -8.857, 3.178], [-3.038, -2.729, 3.178], [-1.519, -8.857, 3.178], [0.0, -2.729, 3.178], [-4.557, -10.747, 3.866], [-3.038, -4.619, 3.866], [-1.519, -10.747, 3.866], [0.0, -4.619, 3.866], [-4.557, -0.401, 4.196], [-3.038, -6.529, 4.196], [-1.519, -0.401, 4.196], [0.0, -6.529, 4.196], [-4.557, -7.522, 4.484], [-3.038, -1.394, 4.484], [-1.519, -7.522, 4.484], [0.0, -1.394, 4.484], [-4.566, -4.249, 5.05], [-3.034, -10.395, 5.052], [-1.52, -4.242, 5.043], [0.006, -10.402, 5.051], [-4.582, -7.993, 6.26], [-3.019, -1.844, 6.283], [-1.544, -7.994, 6.263], [0.031, -1.843, 6.279], [-1.548, -4.712, 6.8], [-4.581, -4.726, 6.807], [-3.006, -10.852, 6.813], [-6.051, -10.862, 6.813], [-3.061, -5.73, 7.084], [-1.493, -11.86, 7.158], [-0.032, -5.706, 7.176], [-4.525, -11.84, 7.203], [-0.034, -7.639, 7.38], [-3.06, -7.643, 7.385], [-1.496, -1.518, 7.398], [-4.522, -1.501, 7.411], [-0.037, -9.5, 8.097], [-1.496, -3.37, 8.123], [-4.52, -3.372, 8.135], [-3.07, -9.519, 8.137], [-4.566, -7.464, 8.8], [-6.062, -1.373, 8.865], [-1.53, -7.47, 8.86], [-3.046, -1.326, 8.955], [-4.696, -9.283, 9.496], [-2.955, -3.249, 9.538], [-5.936, -3.187, 9.546], [-1.617, -9.34, 9.573], [-2.89, -5.139, 9.7], [-1.67, -11.243, 9.857], [-5.85, -5.095, 9.9], [-4.862, -11.212, 9.934], [-1.349, -6.05, 10.027], [-4.335, -6.186, 10.076], [-3.262, -12.105, 10.091], [-0.251, -0.109, 10.137], [-0.121, -9.052, 10.761], [-3.219, -9.085, 10.774], [-1.348, -3.049, 10.798], [-4.375, -3.035, 10.905], [-1.212, -6.21, 11.866], [-4.274, -6.428, 11.889], [-3.491, -0.015, 11.931], [-0.386, -0.428, 11.968], [-5.346, -10.529, 12.396], [-5.631, -4.659, 12.426], [-2.482, -1.891, 12.445], [-2.482, -7.862, 12.635], [-1.151, -9.68, 13.495], [-5.617, -1.356, 13.587], [-2.452, -10.829, 14.411], [-2.644, -4.716, 14.51], [-4.245, -2.861, 15.062], [-0.878, -2.996, 15.168], [-0.605, -8.948, 15.282], [-4.185, -0.125, 15.332], [-4.299, -6.47, 15.326], [-4.134, -9.193, 15.399], [-0.818, -6.22, 15.411], [-0.854, -0.268, 15.481], [-2.463, -7.738, 16.527], [-2.586, -1.697, 16.57], [-5.595, -10.78, 16.703], [-5.452, -4.531, 16.549], [-2.516, -10.826, 17.827], [-2.481, -4.662, 17.867], [-5.541, -7.744, 17.911], [-5.525, -1.611, 17.968], [-2.5, -7.714, 19.003], [-2.489, -1.633, 19.046], [-5.544, -10.804, 19.153], [-5.526, -4.694, 19.031], [-1.036, -9.255, 20.357], [-0.985, -3.181, 20.359], [-3.966, -0.076, 20.371], [-3.992, -6.202, 20.359], [-1.034, -0.077, 20.378], [-0.997, -6.195, 20.36], [-3.968, -9.256, 20.363], [-4.002, -3.173, 20.362], [-5.539, -7.742, 21.64], [-5.536, -1.611, 21.629], [-2.5, -10.791, 21.692], [-2.499, -4.681, 21.684], [-5.537, -10.798, 22.832], [-5.534, -4.676, 22.847], [-2.498, -7.736, 22.857], [-2.495, -1.624, 22.849], [-5.542, -7.693, 24.115], [-5.525, -1.559, 24.099], [-2.5, -10.83, 24.131], [-2.494, -4.694, 24.131]]}, "structure_relaxed_in_r2scan": {"lattice_angstrom": [[-6.077, 0.0, 0.0], [0.0, -12.256, 0.0], [-0.23, -0.523, 41.029]], "species": ["Zn", "Zn", "Zn", "Zn", "Zn", "Zn", "Zn", "Zn", "Zn", "Zn", "Zn", "Zn", "La", "La", "La", "La", "O", "O", "O", "O", "O", "O", "O", "O", "Ga", "Ga", "Ga", "Ga", "O", "O", "O", "O", "Ga", "Ga", "Ga", "Ga", "O", "O", "O", "O", "O", "O", "O", "O", "Ga", "Ga", "Ga", "Ga", "O", "O", "O", "O", "Ga", "Ga", "Ga", "Ga", "O", "O", "O", "O", "O", "O", "O", "O", "Ga", "Ga", "Ga", "Ga", "O", "O", "O", "O", "Ga", "Ga", "Ga", "Ga", "O", "O", "O", "O", "O", "O", "O", "O", "Ga", "Ga", "Ga", "Ga", "O", "O", "O", "O", "Ga", "Ga", "Ga", "Ga", "O", "O", "O", "O", "O", "O", "O", "O", "Ga", "Ga", "Ga", "Ga", "O", "O", "O", "O", "Ga", "Ga", "Ga", "Ga", "O", "O", "O", "O", "O", "O", "O", "O", "Ga", "Ga", "Ga", "Ga", "O", "O", "O", "O", "Ga", "Ga", "Ga", "Ga", "O", "O", "O", "O", "O", "O", "O", "O", "Ga", "Ga", "Ga", "Ga", "O", "O", "O", "O", "Ga", "Ga", "Ga", "Ga", "O", "O", "O", "O", "O", "O", "O", "O", "Ga", "Ga", "Ga", "Ga", "O", "O", "O", "O", "Ga", "Ga", "Ga", "Ga", "O", "O", "O", "O", "O", "O", "O", "O", "La", "La", "La", "La", "O", "Zn", "Zn", "Zn", "Zn", "Zn", "Zn", "Zn", "Zn", "Zn", "Zn", "Zn", "Zn", "Zn", "Zn", "Zn", "La", "La", "La", "La", "Zn", "Zn", "Zn", "Zn", "Zn", "Zn", "Zn", "Zn", "Zn", "Zn", "Zn", "Zn", "Zn", "Zn", "Zn", "Zn", "La", "La", "La", "La", "Zn", "Zn", "Zn", "Zn"], "cartesian_positions_angstrom": [[-0.703, -2.676, -15.524], [-0.732, -8.8, -15.531], [-3.862, -8.828, -15.548], [-3.825, -2.67, -15.509], [-0.777, -11.802, -15.451], [-3.742, -5.646, -15.45], [-0.821, -5.648, -15.42], [-3.777, -11.78, -15.434], [-2.328, -7.31, -14.383], [-2.248, -1.152, -14.38], [-5.359, -10.314, -14.267], [-5.289, -4.201, -14.28], [-5.494, -7.225, -12.662], [-5.148, -1.095, -12.656], [-2.444, -10.343, -12.492], [-2.121, -4.21, -12.494], [-0.385, -2.694, -11.851], [-4.178, -8.82, -11.852], [-1.149, -8.578, -11.806], [-3.413, -2.448, -11.802], [-1.392, -11.966, -10.834], [-3.167, -5.839, -10.834], [-0.147, -5.935, -10.785], [-4.412, -12.059, -10.783], [-1.288, -8.886, -10.011], [-3.272, -2.759, -10.009], [-0.192, -2.857, -10.035], [-4.369, -8.984, -10.036], [-1.747, -3.809, -9.861], [-2.813, -9.936, -9.862], [-4.741, -3.778, -9.678], [-5.896, -9.905, -9.678], [-4.659, -5.678, -9.618], [-5.977, -11.805, -9.616], [-1.664, -5.736, -9.578], [-2.895, -11.863, -9.577], [-0.006, -1.415, -8.874], [-4.552, -7.542, -8.874], [-1.538, -7.54, -8.807], [-3.021, -1.412, -8.806], [-4.534, -11.648, -8.106], [-0.023, -5.521, -8.107], [-3.059, -5.516, -8.099], [-1.5, -11.643, -8.099], [-0.024, -7.35, -7.392], [-4.534, -1.222, -7.391], [-3.07, -7.36, -7.398], [-1.487, -1.232, -7.398], [-1.48, -3.162, -7.131], [-3.077, -9.29, -7.131], [-4.523, -3.141, -7.061], [-0.035, -9.269, -7.06], [-6.037, -4.171, -6.82], [-4.597, -10.298, -6.82], [-3.004, -4.163, -6.815], [-1.554, -10.29, -6.814], [-4.578, -7.027, -6.252], [-3.01, -0.899, -6.245], [-1.547, -7.028, -6.245], [0.02, -0.899, -6.252], [-4.562, -10.751, -5.034], [-3.031, -4.622, -5.032], [-1.526, -10.75, -5.032], [0.004, -4.623, -5.034], [-4.557, -7.505, -4.484], [-3.038, -1.377, -4.484], [-1.519, -7.505, -4.484], [0.0, -1.377, -4.484], [-4.557, -2.371, -4.196], [-3.038, -8.498, -4.196], [-1.519, -2.371, -4.196], [0.0, -8.498, -4.196], [-4.557, -4.28, -3.866], [-3.038, -10.408, -3.866], [-1.519, -4.28, -3.866], [0.0, -10.408, -3.866], [-4.557, -6.171, -3.178], [-3.038, -0.043, -3.178], [-1.519, -6.171, -3.178], [0.0, -0.043, -3.178], [-4.557, -10.242, -2.462], [-3.038, -4.115, -2.462], [-1.519, -10.242, -2.462], [0.0, -4.115, -2.462], [-4.557, -12.133, -1.775], [-3.038, -6.005, -1.775], [-1.519, -12.133, -1.775], [0.0, -6.005, -1.775], [-4.557, -1.787, -1.445], [-3.038, -7.915, -1.445], [-1.519, -1.787, -1.445], [0.0, -7.915, -1.445], [-4.557, -8.908, -1.156], [-3.038, -2.78, -1.156], [-1.519, -8.908, -1.156], [0.0, -2.78, -1.156], [-4.557, -5.652, -0.616], [-3.038, -11.78, -0.616], [-1.519, -5.652, -0.616], [0.0, -11.78, -0.616], [-4.557, -9.376, 0.616], [-3.038, -3.248, 0.616], [-1.519, -9.376, 0.616], [0.0, -3.248, 0.616], [-4.557, -6.119, 1.156], [-3.038, -12.247, 1.156], [-1.519, -6.119, 1.156], [0.0, -12.247, 1.156], [-4.557, -0.985, 1.445], [-3.038, -7.113, 1.445], [-1.519, -0.985, 1.445], [0.0, -7.113, 1.445], [-4.557, -2.894, 1.775], [-3.038, -9.022, 1.775], [-1.519, -2.894, 1.775], [0.0, -9.022, 1.775], [-4.557, -4.785, 2.462], [-3.038, -10.913, 2.462], [-1.519, -4.785, 2.462], [0.0, -10.913, 2.462], [-4.557, -8.857, 3.178], [-3.038, -2.729, 3.178], [-1.519, -8.857, 3.178], [0.0, -2.729, 3.178], [-4.557, -10.747, 3.866], [-3.038, -4.619, 3.866], [-1.519, -10.747, 3.866], [0.0, -4.619, 3.866], [-4.557, -0.401, 4.196], [-3.038, -6.529, 4.196], [-1.519, -0.401, 4.196], [0.0, -6.529, 4.196], [-4.557, -7.522, 4.484], [-3.038, -1.394, 4.484], [-1.519, -7.522, 4.484], [0.0, -1.394, 4.484], [-4.564, -4.269, 5.033], [-3.034, -10.409, 5.034], [-1.521, -4.264, 5.027], [0.005, -10.415, 5.034], [-4.575, -8.002, 6.243], [-3.021, -1.858, 6.261], [-1.539, -8.004, 6.247], [0.025, -1.854, 6.26], [-1.55, -4.726, 6.805], [-4.583, -4.737, 6.811], [-3.008, -10.864, 6.813], [-6.051, -10.873, 6.815], [-3.063, -5.749, 7.046], [-1.494, -11.88, 7.096], [-0.032, -5.729, 7.122], [-4.526, -11.865, 7.138], [-0.026, -7.662, 7.388], [-3.054, -7.664, 7.394], [-1.501, -1.537, 7.409], [-4.525, -1.526, 7.414], [-0.019, -9.511, 8.078], [-1.506, -3.383, 8.099], [-4.53, -3.386, 8.11], [-3.06, -9.528, 8.113], [-4.564, -7.472, 8.78], [-6.06, -1.376, 8.836], [-1.521, -7.478, 8.833], [-3.045, -1.332, 8.902], [-4.673, -9.298, 9.519], [-2.951, -3.254, 9.56], [-5.936, -3.185, 9.578], [-1.598, -9.348, 9.599], [-2.894, -5.151, 9.678], [-1.641, -11.259, 9.793], [-5.876, -5.104, 9.867], [-4.816, -11.225, 9.885], [-1.36, -6.066, 10.029], [-4.358, -6.174, 10.053], [-3.226, -12.118, 10.073], [-0.208, -0.099, 10.123], [-0.086, -9.09, 10.746], [-3.175, -9.067, 10.745], [-1.387, -3.025, 10.763], [-4.41, -3.05, 10.843], [-1.205, -6.248, 11.842], [-4.275, -6.443, 11.848], [-3.447, -0.008, 11.888], [-0.34, -0.439, 11.938], [-5.362, -10.592, 12.468], [-5.62, -4.702, 12.483], [-2.447, -1.834, 12.518], [-2.501, -7.846, 12.687], [-1.14, -9.645, 13.499], [-5.584, -1.438, 13.696], [-2.385, -10.754, 14.553], [-2.626, -4.736, 14.566], [-4.224, -2.922, 15.118], [-0.856, -3.001, 15.214], [-0.568, -8.865, 15.302], [-4.171, -0.122, 15.346], [-4.33, -6.532, 15.355], [-4.159, -9.176, 15.438], [-0.806, -6.25, 15.45], [-0.865, -0.288, 15.457], [-2.472, -7.743, 16.54], [-2.575, -1.686, 16.558], [-5.633, -10.808, 16.686], [-5.474, -4.564, 16.558], [-2.543, -10.827, 17.891], [-2.499, -4.676, 17.926], [-5.557, -7.748, 18.004], [-5.525, -1.619, 18.011], [-2.517, -7.717, 19.078], [-2.5, -1.632, 19.077], [-5.566, -10.813, 19.206], [-5.545, -4.676, 19.105], [-1.043, -9.25, 20.421], [-1.011, -3.162, 20.417], [-3.977, -0.095, 20.436], [-4.011, -6.198, 20.432], [-1.053, -0.097, 20.428], [-1.004, -6.207, 20.432], [-3.99, -9.261, 20.422], [-3.996, -3.156, 20.419], [-5.552, -7.736, 21.727], [-5.549, -1.622, 21.708], [-2.506, -10.804, 21.745], [-2.504, -4.68, 21.741], [-5.546, -10.822, 22.897], [-5.544, -4.663, 22.905], [-2.509, -7.73, 22.948], [-2.509, -1.638, 22.942], [-5.552, -7.685, 24.275], [-5.533, -1.575, 24.253], [-2.505, -10.82, 24.222], [-2.504, -4.671, 24.219]]}}], "notes_on_the_results": {"notes": ["in cells 1 and 2 one or more of the contact's atoms have at least four O neighbours, as in their oxide, which the mixed layer's thickness can miss; the barrier is that of this reacted interface", "in cells 1 and 2 the two interfaces together hold much more O than the semiconductor's formula gives, as the search could add and remove atoms; a real contact with less O to draw on could have another barrier", "at electron barriers under 0.31 eV the Fermi level is inside r²SCAN's own conduction band, whose electrons may hold the barrier up", "a negative interface energy may mean that the two crystals gain by reacting, or may come from where a free chemical potential was put in its range. The barrier is that of the arrangements found, and another search could give a different one", "the search could add or remove atoms at the chemical potentials given, as if from a reservoir, and the interface energy includes what that gained; had the two crystals been their only source, with pure elements left over, the same cells would give −0.06 J/m², or less if those elements reacted in turn", "the valence edge is the highest level on the k-mesh, without spin–orbit coupling, so the gap and the hole barrier may be a little over this method's converged values"]}, "run_times": ["structure search with the learned potential PET-MAD, 7 runs (222 to 238 atoms): 819 to 1,437 s each on 16 vCPUs (AMD EPYC, Intel Xeon).", "r²SCAN relaxation, 2 runs (232 to 236 atoms): 323 to 511 s each on 16 vCPUs (Intel Xeon).", "r²SCAN single point (236 atoms): 1,567 s on 16 vCPUs (Intel Xeon).", "r²SCAN single point (232 atoms): 331 s on 16 vCPUs (Intel Xeon)."]}